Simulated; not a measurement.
{"formula": "Ca4Mn2Al2O11", "space_group": "Fmmm", "property": "relaxed structure and formation energy", "method": {"name": "r²SCAN+U (U = 1.7 eV on Mn)", "program": "dft", "known_error": "On oxides and halides with a U in our tests, it missed measured formation enthalpies by 0.03 eV per atom and volumes by 1% on average. Its competing phases and elements may have used any of our builds. Put on one zero, their energies agreed within 0.13 meV per atom in nine of ten, but about one magnetic run in fifty ended in another state."}, "notes": ["The hull is built from a list of measured and predicted phases of these elements, in the same method. Most of those were relaxed by a learned potential and then loosely by DFT, which in a few left the potential's cell as it was.", "The energies of the metals with a U, and of O₂, F₂ and Cl₂, each have a shift that is fitted to measured formation enthalpies.", "A label such as Ca1 counts that element's sites, in the structure's order.", "The formation energy is relative to fcc Ca, Mn's fitted energy, fcc Al and O₂'s fitted energy.", "Its gap is called direct or indirect in the zone of the magnetic cell, which is twice as large as the crystal's primitive cell and folds its bands.", "In our tests on oxides, the gap in r²SCAN with a U missed measured ones by 0.5 eV on average, and was about as often too wide as too narrow.", "r²SCAN+U can choose the wrong magnetic order, or give one to a crystal that really has none."], "caution": "Some of these results are doubtful; see the notes after them.", "structure": {"cell": {"a": 7.452, "b": 7.592, "c": 29.238}, "sites": [["Ca", "16m", 0, 0.2216, 0.0711], ["Ca", "16m", 0, 0.2484, 0.1933], ["Mn", "16n", 0.2423, 0, 0.3754], ["Al", "8d", 0.25, 0, 0.25], ["Al", "8g", 0.3243, 0, 0], ["O", "8f", 0.25, 0.25, 0.25], ["O", "8h", 0, 0.3353, 0], ["O", "8i", 0, 0, 0.1316], ["O", "8i", 0, 0, 0.2411], ["O", "8i", 0, 0, 0.3927], ["O", "16j", 0.25, 0.25, 0.1215], ["O", "16n", 0.2013, 0, 0.3157], ["O", "16n", 0.2115, 0, 0.0524]], "relaxed_in": "r²SCAN+U (U = 1.7 eV on Mn)", "before_relaxation": {"source": "a calculated one from the Materials Project", "space_group": "C2/m", "cell": {"a": 7.605, "b": 29.619, "c": 5.356, "beta": 134.24}, "sites": [["Ca", "8j", 0.2158, 0.0708, 0.4472], ["Ca", "8j", 0.2434, 0.1927, 0.4919], ["Mn", "8j", 0.2397, 0.3753, 0.9925], ["Al", "4e", 0.25, 0.25, 0], ["Al", "4i", 0.3204, 0, 0.9866], ["O", "4g", 0, 0.13, 0], ["O", "4g", 0, 0.243, 0], ["O", "4g", 0, 0.3908, 0], ["O", "4h", 0, 0.1287, 0.5], ["O", "4h", 0, 0.2435, 0.5], ["O", "4h", 0, 0.3878, 0.5], ["O", "4i", 0.3476, 0, 0.6703], ["O", "8j", 0.1786, 0.315, 0.9327], ["O", "8j", 0.1965, 0.0522, 0.9597]]}}, "values": {"formation_energy_eV_per_atom": -2.911, "energy_above_hull_meV_per_atom": 43, "band_gap_eV": 0.12, "gap_is_direct": true, "least_direct_gap_eV": 0.12, "density_g_per_cm3": 4.02, "volume_Å3_per_atom": 10.88, "magnetic_order": "antiferromagnetic", "kind_of_order_is_decided_in_this_method": true, "net_moment_μB_per_formula_unit": 0.0, "dimensions_of_bonding": 3, "is_polar": false, "nearest_neighbours_Å": {"Al–O": 1.75, "Mn–O": 1.77, "Ca–O": 2.25}, "neighbours": {"Ca1": "7 O at 2.25 to 2.44 Å [2 more O at 3.06 Å]", "Ca2": "11 O at 2.35 to 2.93 Å [1 more O at 3.16 Å]", "Mn": "6 O at 1.77 to 2.14 Å [MnO₆ octahedron, uneven bonds, angles 84 to 96°]", "Al1": "6 O (2 at 1.88, 2 at 1.90 and 2 at 1.96 Å) [AlO₆ octahedron]", "Al2": "4 O (2 at 1.75 and 2 at 1.81 Å) [AlO₄, with angles of 87, 110 and 122°]", "O1": "2 Al at 1.90 Å (180° apart) and 4 Ca at 2.49 Å", "O2": "2 Al at 1.81 Å (93° apart) and 2 Ca at 2.25 Å", "O3": "2 Mn at 1.93 Å (168° apart) and 4 Ca (2 at 2.44 and 2 at 2.61 Å)", "O4": "2 Al at 1.88 Å (164° apart) and 4 Ca (2 at 2.35 and 2 at 2.71 Å)", "O5": "2 Mn at 1.87 Å (149° apart) and 2 Ca at 2.36 Å", "O6": "2 Mn at 1.90 Å (175° apart) and 4 Ca (2 at 2.39 and 2 at 2.81 Å)", "O7": "1 Mn at 1.77 Å, 1 Al at 1.96 Å (Mn–O–Al 159°) and 4 Ca (2 at 2.44 and 2 at 2.93 Å)", "O8": "1 Al at 1.75 Å, 1 Mn at 2.14 Å and 2 Ca at 2.37 Å"}, "shortest_distances_of_other_pairs_Å": {"Al–Al": 2.62, "Ca–Mn": 2.99, "Ca–Al": 3.13, "Ca–Ca": 3.32, "Mn–Mn": 3.61, "Mn–Al": 3.67}, "lowest_mixture_of_other_formulas": [{"formula": "Ca2MnO4", "space_group": "I4_1/acd", "share_of_atoms": 0.461, "formation_energy_eV_per_atom": -2.784, "structure_is_from": "the Materials Project"}, {"formula": "CaAl2O4", "space_group": "P2_1/m", "share_of_atoms": 0.368, "formation_energy_eV_per_atom": -3.411, "structure_is_from": "the Materials Project"}, {"formula": "Ca2Mn3O8", "space_group": "C2/m", "share_of_atoms": 0.171, "formation_energy_eV_per_atom": -2.432, "structure_is_from": "the Materials Project"}], "energy_above_that_mixture_meV_per_atom": 43}, "notes_on_the_results": {"notes": ["DFT reaches this structure both by itself and after a learned potential has taken the relaxation's first steps. No distortion of lower symmetry was looked for, except any that an order of spins or orbitals brings, so the crystal may be unstable against one.", "The crystal's relaxation began in space group C2/m with 38 atoms in the primitive cell, and ended within 0.03 Å of the higher symmetry of space group Fmmm.", "Through its 7 O, Ca1 shares faces with 2 Ca and 2 Mn, edges with 2 Mn, and corners with 7 Ca and 4 Al. Through its 11 O, Ca2 shares faces with 6 Ca, 2 Mn and 4 Al, edges with 2 Mn, and corners with 11 Ca. Through its 6 O, Mn shares faces with 4 Ca, edges with 4 Ca, and corners with 4 Mn (Mn–O–Mn 149 to 175°) and 2 Al. Through its 6 O, Al1 shares faces with 8 Ca, and corners with 2 Mn and 4 Al (Al–O–Al 164 to 180°). Through its 4 O, Al2 shares an edge with 1 Al, and corners with 8 Ca and 2 Mn.", "Another structure of this formula, one from the Materials Project in space group P4/mmm, lies 55 meV per atom above the crystal.", "Occupations of the d shells' natural orbitals, out of 1 for each spin, with U = 1.7 eV on Mn: Mn, majority 0.99 × 3, 0.49, 0.45 and minority 0.32, 0.30, 0.17 × 2, 0.15.", "The electrons with a U may settle in several states, and this is the lowest that a search found in this cell."]}, "run_times": {"relaxation_and_ground_state": ["The learned potential PET-OMat, first guess at the structure, which DFT may not use (38 atoms): 14 s on 4 vCPUs (AMD EPYC).", "r²SCAN+U single point, 46 runs: from 11 s (76 atoms, 9 k-points, spin-polarised, light settings) to 1.8 min (76 atoms, 42 k-points, spin-polarised, light settings) on 16 vCPUs, summing to 23 min.", "r²SCAN+U search for the lowest filling of the orbitals, 2 runs (38 atoms, 9 k-points, spin-polarised, light settings): 44 s each on 4 vCPUs (Intel Xeon).", "r²SCAN+U search for the lowest filling of the orbitals (76 atoms, 6 k-points, spin-polarised, light settings): 17 s on 16 vCPUs (AMD EPYC).", "r²SCAN+U relaxation, 11 runs (spin-polarised): from 34 s (38 atoms, 35 k-points, 6 steps) to 6.0 min (38 atoms, 320 k-points, 5 steps) on 16 vCPUs, summing to 25 min.", "r²SCAN+U single point with band energies, 2 runs (76 atoms, 160 k-points, spin-polarised): 2.2 min (bands at 26 k-points) and 3.6 min (bands at 107 k-points) on 16 vCPUs (AMD EPYC).", "Together these used 15 vCPU-hours."]}}